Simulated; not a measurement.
{"formula": "Tl2MnAs2S5", "space_group": "Cmce", "property": "effective masses", "method": {"name": "r²SCAN without spin–orbit coupling or phonons, as the bare bands' conductivity masses, averaged over each edge's carriers at 300 K", "program": "The DFT code and BoltzTraP2 26.3.1", "known_error": "We have no test on magnets, whose masses depend strongly on the functional."}, "notes": ["A carrier's mass is the harmonic mean over directions.", "The distance to the next band is the least at one k-point, among the states within 0.1 eV of the edge.", "Spin–orbit coupling on its heavy atoms can change the masses markedly.", "The moments are held in their order, which a real crystal may have lost at 300 K. Another order, even of nearly the same energy, can halve or double a heavy mass.", "Coordinates of k are in the reciprocal axes of the conventional cell.", "The remaining notes are on the crystal's structure and ground state.", "r²SCAN can choose the wrong magnetic order, or give one to a crystal that really has none."], "caution": "The crystal's structure or ground state is in some doubt; see the notes after the results.", "values": {"electron_mass_mₑ": 1.0, "electron_masses_by_direction_mₑ": {"along a": 0.68, "along b": 0.95, "along c": 3.1}, "electron_density_of_states_mass_mₑ": 1.3, "effective_density_of_conduction_states_at_300_K_per_cm3": 3.7e+19, "conduction_bottom_at": "zone-boundary point k = (1, 0, 0)", "distance_to_the_next_conduction_band_of_its_spin_eV": 0.0, "hole_mass_mₑ": 1.8, "hole_masses_by_direction_mₑ": {"along c": 1.0, "along b": 1.7, "along a": 16}, "hole_density_of_states_mass_mₑ": 2.9, "effective_density_of_valence_states_at_300_K_per_cm3": 1.2e+20, "valence_top_at": "near k = (0.03, 0.56, 0)", "distance_to_the_next_valence_band_of_its_spin_eV": 0.06}, "structure": {"cell": {"a": 15.489, "b": 7.672, "c": 16.892}, "sites": [["Tl", "8d", 0.1474, 0, 0], ["Tl", "8f", 0, 0.0931, 0.1785], ["Mn", "8e", 0.25, 0.1503, 0.25], ["As", "16g", 0.1158, 0.0288, 0.6071], ["S", "8f", 0, 0.1598, 0.3807], ["S", "16g", 0.1354, 0.1039, 0.7355], ["S", "16g", 0.2195, 0.171, 0.3984]], "relaxed_in": "r²SCAN", "starting_structure": "a measured one from the Crystallography Open Database"}, "ground_state": {"method": "r²SCAN", "program": "dft", "energy_above_hull_meV_per_atom": 6, "magnetic_order": "antiferromagnetic"}, "notes_on_the_results": {"notes": ["The remaining notes are on the crystal's structure and ground state.", "Without a U, the gap in r²SCAN of a compound with moments on an open d shell can be several times too narrow."]}, "run_times": {"this_property": ["r²SCAN single point with band energies, 7 runs (40 atoms, 48 k-points, spin-polarised): from 55 s (bands at 1 k-point) to 13 min (bands at 320 k-points) on 16 vCPUs (AMD EPYC), summing to 47 min.", "BoltzTraP2, band interpolation and Boltzmann transport (40 atoms, 20 bands, 524 irreducible k-points): 27 s on 4 vCPUs (AMD EPYC).", "Together these used 13 vCPU-hours."]}}